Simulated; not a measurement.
{"formula": "PtC10N2H8Cl4", "space_group": "P-1", "property": "spin–orbit splittings at the band edges", "method": {"name": "r²SCAN with spin–orbit coupling", "program": "dft", "known_error": "In our tests on 11 semiconductors with no atom heavier than tellurium, r²SCAN's split-off energies were typically 5% under the measured ones (in Carrier and Wei, arXiv:cond-mat/0403409), while its gaps are usually too narrow, and its spin splittings have had only one test against measurement (Sakano et al., arXiv:1205.3005)."}, "notes": ["The bands, and so the gap, were made self-consistent with spin–orbit coupling, with no atom moved.", "The crystal has an inversion, which with time reversal keeps every level twofold, so no band's spins are split.", "Coordinates of k are in the reciprocal axes of the conventional cell.", "The remaining notes are on the crystal's structure and ground state.", "In a crystal of molecules, the gap in r²SCAN+rVV10 was typically 35 to 45% narrower than by G₀W₀ in our tests.", "With spin–orbit coupling a gap in r²SCAN+rVV10 is usually too narrow, so it needn't be nearer the real one than the gap without."], "values": {"r²SCAN_gap_without_the_coupling_eV": 2.47, "r²SCAN_gap_with_the_coupling_eV": 2.29, "valence_top_at": "zone-boundary point k = (0, 0.5, 0.5)", "conduction_bottom_at": "zone-boundary point k = (0, 0.5, 0)", "valence_spin_splitting_meV": 0, "valence_spin_splitting_coefficient_α_eV_Å": 0, "conduction_spin_splitting_meV": 0, "conduction_spin_splitting_coefficient_α_eV_Å": 0}, "structure": {"cell": {"a": 5.481, "b": 7.067, "c": 8.561, "alpha": 70.69, "beta": 80.04, "gamma": 86.75}, "sites": [["N", "2i", 0.2554, 0.8768, 0.8645], ["H", "2i", 0.0518, 0.9521, 0.67], ["H", "2i", 0.2107, 0.3774, 0.1119], ["H", "2i", 0.283, 0.3884, 0.3902], ["H", "2i", 0.4797, 0.7885, 0.0476], ["Pt", "1a", 0, 0, 0], ["C", "2i", 0.2157, 0.8759, 0.7144], ["C", "2i", 0.3712, 0.306, 0.1652], ["C", "2i", 0.3765, 0.7784, 0.6228], ["C", "2i", 0.4108, 0.3129, 0.3189], ["C", "2i", 0.458, 0.787, 0.9248], ["Cl", "2i", 0.0807, 0.3128, 0.8025], ["Cl", "2i", 0.2974, 0.7676, 0.4397]], "relaxed_in": "r²SCAN+rVV10", "starting_structure": "a measured one from the Crystallography Open Database"}, "ground_state": {"method": "r²SCAN+rVV10", "program": "dft", "energy_above_hull_meV_per_atom": 278, "magnetic_order": "none"}, "notes_on_the_results": {"notes": ["Without the coupling, neither edge is a threefold level that lies clear of the other bands, so no split-off energy is given."]}, "run_times": {"this_property": ["r²SCAN single point (25 atoms, 36 k-points): 11 s on 4 vCPUs (AMD EPYC).", "r²SCAN single point (25 atoms, 144 k-points): 10 s on 16 vCPUs (AMD EPYC).", "r²SCAN single point with band energies, 3 runs (25 atoms, 36 k-points): from 9 s (bands at 45 k-points) to 11 s (bands at 141 k-points) on 16 vCPUs (AMD EPYC), summing to 29 s.", "r²SCAN+SOC single point with band energies (25 atoms, 36 k-points, with a search for the band edges over many further k-points): 13 s on 16 vCPUs (AMD EPYC).", "Together these used 15 vCPU-minutes."]}}